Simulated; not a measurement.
{"formula": "Ni3Ir", "space_group": "Pnma", "property": "electric field gradients and quadrupole couplings", "method": {"name": "r²SCAN", "program": "our DFT code", "known_error": "These runs use our DFT code's usual PAW data, as the ground state did."}, "notes": ["The gradients are for atoms at rest. Vzz is the tensor's principal value of largest size. A coupling is the size of eQVzz/h, for the isotope's tabulated quadrupole moment Q (Stone, IAEA, INDC(NDS)-0833, 2021). A site's number counts its element's sites in the structure's order.", "Spin–orbit coupling is left out, which can move the gradients at and beside Ir. In our tests it moved some heavy elements' by next to nothing, and Bi's in Bi₂Se₃ by over half.", "The gradients are those of the magnetic state, whose order, uneven filling of the orbitals or slight distortion can give a site a gradient or an asymmetry that the structure's symmetry forbids. Where it makes a site's atoms differ, the largest is given. An NQR line leaves out the hyperfine field of that order, which would split it.", "The remaining notes are on the crystal's structure and ground state.", "r²SCAN can give a metal moments that are too large, or that the real one lacks, and can choose the wrong order."], "caution": "Some of these results are doubtful; see the notes after them.", "structure": {"cell": {"a": 4.449, "b": 8.299, "c": 5.061}, "sites": [["Ni", "4c", 0.082, 0.25, 0.1303], ["Ni", "8d", 0.252, 0.5021, 0.8771], ["Ir", "4c", 0.078, 0.25, 0.6234]], "relaxed_in": "r²SCAN", "starting_structure": "a calculated one from the Alexandria database"}, "values": {"sites": {"Ni1": {"Vzz_1e21_V_per_m2": -1.01, "asymmetry": 0.03, "isotope": "61Ni", "quadrupole_coupling_size_MHz": 3.95, "highest_NQR_line_MHz": 1.98}, "Ni2": {"Vzz_1e21_V_per_m2": -2.5, "asymmetry": 0.08, "isotope": "61Ni", "quadrupole_coupling_size_MHz": 9.78, "highest_NQR_line_MHz": 4.89}, "Ir": {"Vzz_1e21_V_per_m2": -2.25, "asymmetry": 0.34, "Vzz_axis": "along b", "isotope": "191Ir", "quadrupole_coupling_size_MHz": 44.5, "highest_NQR_line_MHz": 22.7}}}, "ground_state": {"method": "r²SCAN", "program": "our DFT code", "energy_above_hull_meV_per_atom": 15, "magnetic_order": "ferromagnetic"}, "notes_on_the_results": {"notes": ["By Löwdin's projections in our DFT code, Ir's d orbitals hold 8.03 electrons, and dxy + dx²−y² − (dxz + dyz)/2 − dz² is −0.15, with z along the axis of Vzz. These counts move charge from anions to cations, so they compare only between sites with like neighbours, and to about 0.03 electron. A positive imbalance makes Vzz more positive, but uneven p orbitals, which aren't counted, often outweigh it.", "The gradient at Ir is less sure than the known error says.", "The gradient at Ni1 and Ni2 is less sure than the known error says. In our repeats of gradients over 0.3 × 10²¹ V/m² that passed our other checks, our DFT code's and VASP's sizes differed by over a quarter at 17 of 48 sites of Ni, against 4% of the sites of most other elements.", "At Ni1 and Ni2, a coarser mesh of k-points may change the gradient by up to a quarter, or by 0.04 × 10²¹ V/m² where it is small.", "The remaining notes are on the crystal's structure and ground state.", "Learned potentials relaxed some other structures of this formula and put them higher, and DFT didn't calculate them, so one may still be lower."]}, "run_times": {"this_property": ["Our DFT code, r²SCAN single point with electric field gradients (16 atoms, 980 k-points, spin-polarised): 82 s on 16 vCPUs (Intel Xeon).", "Our DFT code, r²SCAN single point with electric field gradients on a coarser k-mesh as a check (16 atoms, 448 k-points, spin-polarised): 59 s on 16 vCPUs (Intel Xeon).", "Our DFT code, r²SCAN single point (16 atoms, 448 k-points, spin-polarised): 1.8 min on 16 vCPUs (AMD EPYC).", "Together these used 66 vCPU-minutes."]}}